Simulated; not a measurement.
{"formula": "Tl3AsS4", "space_group": "Pnma", "property": "relaxed structure and ground state", "method": {"name": "rev-vdW-DF2", "program": "VASP 6.6.1", "in_general": "The crystal is relaxed with density functional theory in VASP, a plane-wave PAW code, using rev-vdW-DF2, a nonlocal van der Waals functional, with spin. DFT starts from a learned potential's guess (PET-MAD or PET-OMat) where that lies near the starting structure, and from the starting structure too where the guess goes far. A few collinear magnetic orders are tried wherever a moment survives, and the relaxation keeps the starting symmetry unless such an order lowers it. All this is at 0 K, for perfectly ordered crystals, without zero-point energy, spin–orbit coupling or a Hubbard U. VASP gives the energies, forces and stresses, and our own optimiser moves the atoms and the cell, with the stress corrected for the finite cutoff.", "caveats": ["Spin–orbit coupling, which is left out, may narrow this gap. In our tests on 202 insulators with thallium, pooled over methods from PBE and r²SCAN to hybrids and G₀W₀, it took 0.15 eV off the gap in the median, and up to 1.0."]}, "values": {"volume_Å3_per_atom": 27.74, "density_g_per_cm3": 6.11, "formation_energy_eV_per_atom": -0.318, "band_gap_eV": 1.34, "least_direct_gap_eV": 1.4, "magnetic_order": "none"}, "structure": {"cell": {"a": 8.933, "b": 10.858, "c": 9.152}, "sites": [["Tl", "4c", 0.1142, 0.25, 0.1075], ["Tl", "8d", 0.0645, 0.5497, 0.3058], ["As", "4c", 0.2203, 0.25, 0.5258], ["S", "4c", 0.1915, 0.25, 0.7665], ["S", "4c", 0.4953, 0.25, 0.0714], ["S", "8d", 0.1535, 0.5844, 0.9653]], "relaxed_in": "rev-vdW-DF2", "starting_structure": "a measured one from the Crystallography Open Database", "before_relaxation": {"space_group": "Pnma", "cell": {"a": 8.894, "b": 10.855, "c": 9.079}, "sites": [["Tl", "4c", 0.1163, 0.25, 0.1094], ["Tl", "8d", 0.0612, 0.5494, 0.3042], ["As", "4c", 0.2193, 0.25, 0.5256], ["S", "4c", 0.194, 0.25, 0.7662], ["S", "4c", 0.496, 0.25, 0.068], ["S", "8d", 0.1557, 0.5869, 0.9646]]}}, "measured": ["Measured at an unlisted temperature: a = 8.894 Å, b = 10.855 Å and c = 9.079 Å (Wilson et al., American Mineralogist 78, 1096, 1993; COD 9001566). The relaxed volume is 1.3% larger. In the measured cell, the relaxed fractional coordinates put every atom within 0.04 Å of its measured place."], "notes_on_the_results": {"notes": ["Relaxed Tl₃AsS₄: space group Pnma, 32 atoms in the primitive cell, 27.74 Å³ per atom, 6.11 g/cm³", "Neighbours: Tl1 has 5 S at 3.06 to 3.42 Å and 2 Tl at 3.75 Å [2 more S at 3.87 Å]. Tl2 has 7 S at 3.10 to 3.50 Å and 1 Tl at 3.75 Å. As has 4 S (2 at 2.19, 1 at 2.20 and 1 at 2.22 Å) [AsS₄ tetrahedron]. S1 has 1 As at 2.22 Å and 5 Tl (2 at 3.10, 1 at 3.20 and 2 at 3.22 Å). S2 has 1 As at 2.20 Å and 6 Tl at 3.12 to 3.50 Å. S3 has 1 As at 2.19 Å and 4 Tl at 3.06 to 3.47 Å. The shortest Tl–As distance is 3.68 Å.", "Formation energy: −0.318 eV per atom, from hcp Tl (space group P6_3/mmc), grey As (space group R-3m) and orthorhombic S₈ (space group Fddd).", "Magnetism: no moments survive from a start with parallel spins.", "Band gap (rev-vdW-DF2): 1.34 eV, indirect, from the zone-boundary point k = (0, 0, 0.5) to a point near k = (0.22, 0, 0). The least direct gap is 1.40 eV, at a point near k = (0, 0, 0.22). Spin–orbit coupling, which is left out, may narrow this gap. In our tests on 202 insulators with thallium, pooled over methods from PBE and r²SCAN to hybrids and G₀W₀, it took 0.15 eV off the gap in the median, and up to 1.0. Here k is in the reciprocal axes of the conventional cell."]}, "run_times": {"this_calculation": ["The learned potential PET-MAD, first guess at the structure, which DFT may not use (32 atoms): 12 s on 4 vCPUs (Intel Xeon).", "VASP, rev-vdW-DF2 single point (32 atoms, 8 k-points, spin-polarised, light settings): 4.2 min on 32 vCPUs (AMD EPYC).", "The learned potential PET-OMat, finite-difference Hessian to precondition DFT's relaxation, 2 runs (32 atoms): 9 to 21 s each on 4 vCPUs (AMD EPYC).", "VASP, rev-vdW-DF2 relaxation, 2 runs (32 atoms): 11 min (36 k-points, 3 steps) and 12 min (8 k-points, 5 steps) on 32 vCPUs (AMD EPYC).", "VASP, rev-vdW-DF2 single point with band energies (32 atoms, 3×3×3 k-mesh, bands at 106 k-points): 25 min on 32 vCPUs (AMD EPYC).", "Together these used 27 vCPU-hours."]}}